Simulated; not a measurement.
{"series": "Ions by the loss of X from P(O)X2, in the gas", "what_changes": "the ligand X", "about": "These values are gathered from the members' own records, and the series may have further members that aren't given here. A pair of members is compared in the methods that have both. The methods disagree on it if two put it in opposite orders, each by more than any stated margin, and it's otherwise too close to tell if one is within that margin. Signs are counted likewise. A percentage is null where the mean size is within the margin. Agreement between methods doesn't show that they're right.", "quantities": [{"quantity": "the threshold at 0 K of dissociative attachment, with the electron on what is lost, in eV", "methods_and_checks": ["A threshold is the least energy that an electron has to bring for the parts at rest, with no barrier or resonance calculated, and a negative one means that the step gives out energy. Single points in PySCF, in a triple-zeta basis with diffuse functions (quadruple zeta for CCSD(T)), on ωB97X-D3(BJ) structures, with a shared spin–orbit shift and, unless the value is vertical, zero-point energy. A member may never have been made. Each ion has the lowest form that any start reached. Other isomers weren't searched for, and may lie lower. Thresholds of attachment aren't checked against measurements."], "members": [{"member": "e⁻ + P(O)H2 → P(O)H + H⁻ (X = H)", "ωB97M-V": 1.22, "PBE0-D3(BJ)": 1.63, "r²SCAN-D4": 1.65, "B2GP-PLYP-D3(BJ)": 1.53, "CCSD(T)": 1.28}, {"member": "e⁻ + POF2 → POF + F⁻ (X = F)", "ωB97M-V": -0.24, "PBE0-D3(BJ)": 0.1, "r²SCAN-D4": 0.24, "B2GP-PLYP-D3(BJ)": -0.17, "CCSD(T)": -0.18}, {"member": "e⁻ + POCl2 → POCl + Cl⁻ (X = Cl)", "ωB97M-V": -2.02, "PBE0-D3(BJ)": -1.65, "r²SCAN-D4": -1.6, "B2GP-PLYP-D3(BJ)": -1.92, "CCSD(T)": -1.99}, {"member": "e⁻ + POBr2 → POBr + Br⁻ (X = Br)", "ωB97M-V": -2.29, "PBE0-D3(BJ)": -1.93, "r²SCAN-D4": -1.9, "B2GP-PLYP-D3(BJ)": -2.17, "CCSD(T)": -2.29}, {"member": "e⁻ + POI2 → POI + I⁻ (X = I)", "ωB97M-V": -2.47, "PBE0-D3(BJ)": -2.1, "r²SCAN-D4": -2.11, "B2GP-PLYP-D3(BJ)": -2.29, "CCSD(T)": -2.44}, {"member": "e⁻ + PO(OH)2 → PO(OH) + OH⁻ (X = OH, hydroxo)", "ωB97M-V": 0.55, "PBE0-D3(BJ)": 0.92, "r²SCAN-D4": 0.98, "B2GP-PLYP-D3(BJ)": 0.61, "CCSD(T)": 0.55}, {"member": "e⁻ + PO(OMe)2 → PO(OMe) + OCH3⁻ (X = OMe, methoxo)", "ωB97M-V": 0.25, "PBE0-D3(BJ)": 0.51, "r²SCAN-D4": 0.56, "B2GP-PLYP-D3(BJ)": 0.37, "CCSD(T)": 0.32}], "agreement": {"margin": 0.05, "all methods": {"on_each_member's_sign": {"agree": 6, "disagree": 1}, "on_each_pair's_order": {"agree": 21, "disagree": 0}}, "PBE0-D3(BJ) against ωB97M-V": {"on_each_member's_sign": {"agree": 6, "disagree": 1}, "on_each_pair's_order": {"agree": 21, "disagree": 0}, "mean_difference": 0.354, "mean_absolute_difference_as_percent_of_the_mean_size": 27.4, "mean_absolute_difference_in_changes_between_members_as_percent_of_their_mean_size": 2.7}, "r²SCAN-D4 against ωB97M-V": {"on_each_member's_sign": {"agree": 6, "disagree": 1}, "on_each_pair's_order": {"agree": 21, "disagree": 0}, "mean_difference": 0.403, "mean_absolute_difference_as_percent_of_the_mean_size": 31.2, "mean_absolute_difference_in_changes_between_members_as_percent_of_their_mean_size": 3.6}, "B2GP-PLYP-D3(BJ) against ωB97M-V": {"on_each_member's_sign": {"agree": 7, "disagree": 0}, "on_each_pair's_order": {"agree": 21, "disagree": 0}, "mean_difference": 0.137, "mean_absolute_difference_as_percent_of_the_mean_size": 10.6, "mean_absolute_difference_in_changes_between_members_as_percent_of_their_mean_size": 5.2}, "CCSD(T) against ωB97M-V": {"on_each_member's_sign": {"agree": 7, "disagree": 0}, "on_each_pair's_order": {"agree": 21, "disagree": 0}, "mean_difference": 0.0357, "mean_absolute_difference_as_percent_of_the_mean_size": 2.8, "mean_absolute_difference_in_changes_between_members_as_percent_of_their_mean_size": 1.9}}}, {"quantity": "the threshold at 0 K of dissociative ionisation, in eV", "methods_and_checks": ["A threshold is the least energy that an electron has to bring for the parts at rest, with no barrier or resonance calculated, and a negative one means that the step gives out energy. Single points in PySCF, in a triple-zeta basis with diffuse functions (quadruple zeta for CCSD(T)), on ωB97X-D3(BJ) structures, with a shared spin–orbit shift and, unless the value is vertical, zero-point energy. A member may never have been made. Each ion has the lowest form that any start reached. Other isomers weren't searched for, and may lie lower. The check that follows covers only the members that are marked as within it. On 16 measured thresholds of dissociative ionisation (of halomethanes, three hydrides and three carbonyls), ωB97M-V is off by a mean of 0.25 eV (2.1%), which passes the limit of 3% that was set beforehand, as do its trends."], "members": [{"member": "e⁻ + P(O)H2 → P(O)H⁺ + H + 2 e⁻ (X = H)", "ωB97M-V": 12.28, "PBE0-D3(BJ)": 12.43, "r²SCAN-D4": 12.44, "B2GP-PLYP-D3(BJ)": 12.36, "CCSD(T)": 12.35}, {"member": "e⁻ + POF2 → POF⁺ + F + 2 e⁻ (X = F)", "ωB97M-V": 15.02, "PBE0-D3(BJ)": 15.1, "r²SCAN-D4": 15.16, "B2GP-PLYP-D3(BJ)": 15.14, "CCSD(T)": 15.1}, {"member": "e⁻ + POCl2 → POCl⁺ + Cl + 2 e⁻ (X = Cl)", "ωB97M-V": 12.6, "PBE0-D3(BJ)": 12.76, "r²SCAN-D4": 12.74, "B2GP-PLYP-D3(BJ)": 12.56, "CCSD(T)": 12.57}, {"member": "e⁻ + POBr2 → POBr⁺ + Br + 2 e⁻ (X = Br)", "ωB97M-V": 11.62, "PBE0-D3(BJ)": 11.89, "r²SCAN-D4": 11.88, "B2GP-PLYP-D3(BJ)": 11.66, "CCSD(T)": 11.65}, {"member": "e⁻ + POI2 → POI⁺ + I + 2 e⁻ (X = I)", "ωB97M-V": 10.01, "PBE0-D3(BJ)": 10.57, "r²SCAN-D4": 10.62, "B2GP-PLYP-D3(BJ)": 10.21, "CCSD(T)": 10.13}, {"member": "e⁻ + PO(OH)2 → PO(OH)⁺ + OH + 2 e⁻ (X = OH, hydroxo)", "ωB97M-V": 13.22, "PBE0-D3(BJ)": 13.29, "r²SCAN-D4": 13.24, "B2GP-PLYP-D3(BJ)": 13.28, "CCSD(T)": 13.31}, {"member": "e⁻ + PO(OMe)2 → PO(OMe)⁺ + OCH3 + 2 e⁻ (X = OMe, methoxo)", "ωB97M-V": 12.23, "PBE0-D3(BJ)": 12.23, "r²SCAN-D4": 12.12, "B2GP-PLYP-D3(BJ)": 12.28, "CCSD(T)": 12.37}], "agreement": {"margin": 0.05, "all methods": {"on_each_member's_sign": {"agree": 7, "disagree": 0}, "on_each_pair's_order": {"agree": 20, "disagree": 0, "too_close_to_tell": 1}}, "PBE0-D3(BJ) against ωB97M-V": {"on_each_member's_sign": {"agree": 7, "disagree": 0}, "on_each_pair's_order": {"agree": 20, "disagree": 0, "too_close_to_tell": 1}, "mean_difference": 0.184, "mean_absolute_difference_as_percent_of_the_mean_size": 1.5, "mean_absolute_difference_in_changes_between_members_as_percent_of_their_mean_size": 11.6}, "r²SCAN-D4 against ωB97M-V": {"on_each_member's_sign": {"agree": 7, "disagree": 0}, "on_each_pair's_order": {"agree": 20, "disagree": 0, "too_close_to_tell": 1}, "mean_difference": 0.174, "mean_absolute_difference_as_percent_of_the_mean_size": 1.7, "mean_absolute_difference_in_changes_between_members_as_percent_of_their_mean_size": 14.3}, "B2GP-PLYP-D3(BJ) against ωB97M-V": {"on_each_member's_sign": {"agree": 7, "disagree": 0}, "on_each_pair's_order": {"agree": 20, "disagree": 0, "too_close_to_tell": 1}, "mean_difference": 0.0729, "mean_absolute_difference_as_percent_of_the_mean_size": 0.7, "mean_absolute_difference_in_changes_between_members_as_percent_of_their_mean_size": 4.9}, "CCSD(T) against ωB97M-V": {"on_each_member's_sign": {"agree": 7, "disagree": 0}, "on_each_pair's_order": {"agree": 20, "disagree": 0, "too_close_to_tell": 1}, "mean_difference": 0.0714, "mean_absolute_difference_as_percent_of_the_mean_size": 0.6, "mean_absolute_difference_in_changes_between_members_as_percent_of_their_mean_size": 3.8}}}, {"quantity": "the threshold at 0 K of dissociative attachment, with the electron on what remains, in eV", "methods_and_checks": ["A threshold is the least energy that an electron has to bring for the parts at rest, with no barrier or resonance calculated, and a negative one means that the step gives out energy. Single points in PySCF, in a triple-zeta basis with diffuse functions (quadruple zeta for CCSD(T)), on ωB97X-D3(BJ) structures, with a shared spin–orbit shift and, unless the value is vertical, zero-point energy. A member may never have been made. Each ion has the lowest form that any start reached. Other isomers weren't searched for, and may lie lower. Thresholds of attachment aren't checked against measurements."], "members": [{"member": "e⁻ + P(O)H2 → P(O)H⁻ + H (X = H)", "ωB97M-V": 0.99, "PBE0-D3(BJ)": 1.0, "r²SCAN-D4": 1.05, "B2GP-PLYP-D3(BJ)": 1.01, "CCSD(T)": 1.01}, {"member": "e⁻ + POF2 → POF⁻ + F (X = F)", "ωB97M-V": 2.42, "PBE0-D3(BJ)": 2.44, "r²SCAN-D4": 2.62, "B2GP-PLYP-D3(BJ)": 2.45, "CCSD(T)": 2.48}, {"member": "e⁻ + POCl2 → POCl⁻ + Cl (X = Cl)", "ωB97M-V": 0.28, "PBE0-D3(BJ)": 0.42, "r²SCAN-D4": 0.49, "B2GP-PLYP-D3(BJ)": 0.25, "CCSD(T)": 0.23}, {"member": "e⁻ + POBr2 → POBr⁻ + Br (X = Br)", "ωB97M-V": -0.53, "PBE0-D3(BJ)": -0.29, "r²SCAN-D4": -0.21, "B2GP-PLYP-D3(BJ)": -0.46, "CCSD(T)": -0.53}, {"member": "e⁻ + POI2 → POI⁻ + I (X = I)", "ωB97M-V": -1.26, "PBE0-D3(BJ)": -0.97, "r²SCAN-D4": -0.95, "B2GP-PLYP-D3(BJ)": -1.11, "CCSD(T)": -1.22}, {"member": "e⁻ + PO(OH)2 → PO(OH)⁻ + OH (X = OH, hydroxo)", "ωB97M-V": 2.01, "PBE0-D3(BJ)": 2.06, "r²SCAN-D4": 2.13, "B2GP-PLYP-D3(BJ)": 2.05, "CCSD(T)": 2.05}, {"member": "e⁻ + PO(OMe)2 → PO(OMe)⁻ + OCH3 (X = OMe, methoxo)", "ωB97M-V": 1.51, "PBE0-D3(BJ)": 1.5, "r²SCAN-D4": 1.53, "B2GP-PLYP-D3(BJ)": 1.64, "CCSD(T)": 1.64}], "agreement": {"margin": 0.05, "all methods": {"on_each_member's_sign": {"agree": 7, "disagree": 0}, "on_each_pair's_order": {"agree": 21, "disagree": 0}}, "PBE0-D3(BJ) against ωB97M-V": {"on_each_member's_sign": {"agree": 7, "disagree": 0}, "on_each_pair's_order": {"agree": 21, "disagree": 0}, "mean_difference": 0.106, "mean_absolute_difference_as_percent_of_the_mean_size": 8.4, "mean_absolute_difference_in_changes_between_members_as_percent_of_their_mean_size": 8.5}, "r²SCAN-D4 against ωB97M-V": {"on_each_member's_sign": {"agree": 7, "disagree": 0}, "on_each_pair's_order": {"agree": 21, "disagree": 0}, "mean_difference": 0.177, "mean_absolute_difference_as_percent_of_the_mean_size": 13.8, "mean_absolute_difference_in_changes_between_members_as_percent_of_their_mean_size": 8.6}, "B2GP-PLYP-D3(BJ) against ωB97M-V": {"on_each_member's_sign": {"agree": 7, "disagree": 0}, "on_each_pair's_order": {"agree": 21, "disagree": 0}, "mean_difference": 0.0586, "mean_absolute_difference_as_percent_of_the_mean_size": 5.2, "mean_absolute_difference_in_changes_between_members_as_percent_of_their_mean_size": 4.6}, "CCSD(T) against ωB97M-V": {"on_each_member's_sign": {"agree": 7, "disagree": 0}, "on_each_pair's_order": {"agree": 21, "disagree": 0}, "mean_difference": 0.0343, "mean_absolute_difference_as_percent_of_the_mean_size": 3.8, "mean_absolute_difference_in_changes_between_members_as_percent_of_their_mean_size": 3.9}}}]}